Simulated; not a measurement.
{"formula": "CdMoSbO6", "space_group": "P4_2nm", "property": "magnetic ground state among collinear orders", "method": {"name": "r²SCAN+U (U = 2.7 eV on Mo)", "program": "dft", "known_error": "On oxides and halides with a U in our tests, it told rightly whether a magnet has a net moment or is an antiferromagnet in 158 of 184, missed measured ordered moments by 0.3 μB on average, and gave an order to 10 of 11 that really have none. Its competing phases and elements may have used any of our builds. Put on one zero, their energies agreed within 0.13 meV per atom in nine of ten, but about one magnetic run in fifty ended in another state."}, "notes": ["The moments are spins alone, and a site's is that within a sphere whose radius is about 0.4 of its atom's shortest bond. That holds only a third to three quarters of a 4d or 5d ion's spin.", "A label such as O3 counts that element's sites, in the structure's order.", "The values with spin–orbit coupling rest on a further run, with no atom moved and the spins started along c. All the others leave it out.", "The gap in r²SCAN+U may be too narrow, but a U on Mo or W can also open a gap in a crystal that is really a metal.", "A U can give moments to a compound with one d electron that really has none, as it does the metal SrVO₃, and VO₂, whose ions really pair."], "caution": "Some of these results are doubtful; see the notes after them.", "structure": {"cell": {"a": 4.758, "c": 9.66}, "sites": [["Cd", "2a", 0, 0, 0], ["Mo", "2a", 0, 0, 0.3352], ["Sb", "2a", 0, 0, 0.6649], ["O", "4c", 0.1784, 0.1784, 0.4963], ["O", "4c", 0.2119, 0.2119, 0.1802], ["O", "4c", 0.2182, 0.2182, 0.8115]], "relaxed_in": "r²SCAN+U (U = 2.7 eV on Mo)", "starting_structure": "a calculated one from the Alexandria database"}, "values": {"magnetic_order": "antiferromagnetic", "kind_of_order_is_decided_in_this_method": true, "net_moment_μB_per_formula_unit": 0.0, "site_moments_μB": {"Mo": [0.54, -0.54], "O3": [0.03, -0.03]}, "with_spin_orbit": {"sizes_of_spin_moments_μB": {"Mo": 0.54}}, "without_it_on_the_same_k_points": {"sizes_of_spin_moments_μB": {"Mo": 0.54}}, "list_of_orders": [{"order": "the ground state's order (spins opposed in none of the Mo–Mo pairs at 4.76 Å and all at 5.89 Å)", "energy_meV_per_magnetic_atom": -1.9}, {"order": "spins opposed in none of the Mo–Mo pairs at 4.76 Å and half at 5.89 Å", "energy_meV_per_magnetic_atom": -1.0}, {"order": "spins opposed in half of the Mo–Mo pairs at 4.76 Å and half at 5.89 Å", "energy_meV_per_magnetic_atom": -0.9}, {"order": "spins opposed in all of the Mo–Mo pairs at 4.76 Å and half at 5.89 Å", "energy_meV_per_magnetic_atom": -0.1}, {"order": "parallel spins", "energy_meV_per_magnetic_atom": 0}]}, "ground_state": {"method": "r²SCAN+U", "program": "dft", "energy_above_hull_meV_per_atom": 68}, "notes_on_the_results": {"notes": ["By their coarse meshes of k-points, the list's energies can be several meV off.", "Spins are parallel out to 4.76 Å, and opposed in all of the Mo–Mo pairs at 5.89 Å and in none at 6.73 Å. The spins form alternating (001) layers, 4.8 Å apart.", "This is the lowest state found from eight collinear starts. The list's distances and energies, per Mo, are from rougher runs with fewer k-points, on the structure relaxed from parallel spins. With the full k-points, and relaxed only where that promised a gain, this state lies 1.9 meV per Mo below parallel spins. Relaxing this order promised next to no gain, so its structure is the one to which the parallel start relaxed. The list leaves out the state without moments, which lies at +707.", "The electrons with a U may settle in several states, and this is the lowest that a search found in this cell."]}}